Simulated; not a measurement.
{"molecule": "GeMe3(OiPr)", "what": "How isopropoxytrimethylgermane ionises, takes up an electron and breaks into ions, in the gas", "formula": "C6H16GeO", "ligands": {"Me": "methyl", "OiPr": "isopropoxo"}, "about": "Each species is calculated as one molecule in vacuum, in its lowest form found. Molecules are chosen to fill series, and some have never been made.", "series": ["The ions of MMe3(OiPr), in the gas", "The ions of Ge(OiPr)X3, in the gas", "The ions of GeMe3X, in the gas", "Ions by the loss of Me from MMe3(OiPr), in the gas", "Ions by the loss of X from Ge(OiPr)X3, in the gas", "Ions by the loss of Me from GeMe3X, in the gas", "Ions by the loss of OiPr from MMe3(OiPr), in the gas", "Ions by the loss of OiPr from Ge(OiPr)X3, in the gas", "Ions by the loss of X from GeMe3X, in the gas"], "method": {"program": "PySCF 2.15.1, with density fitting. Our own code converges most of its orbitals, by direct minimisation, moves the atoms, and does some of its sums in a faster order.", "structures": "Relaxed in ωB97X-D3(BJ) and def2-TZVP (def2-SVP on C and H past 12 atoms), with core potentials beyond Kr, and with diffuse s and p functions for an anion. Differences of its forces gave the harmonic vibrations. Hirshfeld's charges and spins rest on spherical, spin-restricted Hartree–Fock atoms in their ground configurations, with fractional fillings.", "search": "A neutral's shapes, conformers and spins were searched with the learned potential OrbMol-v2, and then with DFT. Each ion was relaxed in its likely spins, first in def2-SVP, from the neutral's structure, from forms that the potential proposed and, with up to 8 atoms, from stretched and bent ones. It's the lowest form that any start reached, even if its bonds changed. Other isomers weren't searched for, and may lie lower.", "energies": "Differences of single points on those structures, with all electrons and scalar relativity (X2C), in x2c-TZVPPall with diffuse s, p and d functions (on H, x2c-TZVPall with a diffuse s). Each electronic state is the lowest found in ωB97X-D3(BJ), and the other methods start from it. Open shells are unrestricted, and so is a singlet where that was found to lower it. The main method is ωB97M-V, whose VV10 term is added after convergence, and B2GP-PLYP is a double hybrid. Each species has the spin that is lowest in ωB97M-V, unless all three other functionals put another lower. PBE0, and r²SCAN more so, tend to spread a hole or an extra electron too widely, which makes such ions too stable. An anion counts only if it holds its electron, in ωB97M-V and at its own structure, since the energy of one that doesn't depends on the basis.", "shared_terms": "Every method's value includes the same spin–orbit shift, from two-component X2C with Boettger's screening, in a split-valence basis, with 30% exact and 70% non-collinear Slater exchange, whose spin part is scaled where a transition metal's spin would otherwise change. In tests that scaling itself lowered a state by up to 0.14 eV (2% of an ionisation energy), and which states had it isn't recorded. The shift can also miss much of a degenerate level's lowering, which matters most in small radicals of heavy metals. Adiabatic values and thresholds are for 0 K, with the same unscaled zero-point energies. Vertical ones have none. An affinity is positive where the anion lies below the neutral.", "neutrals_whose_search_was_refined_in_PBE0-D3(BJ)_in_dft": ["GeMe3(OiPr)", "GeMe2(OiPr)", "CH3", "GeMe3", "OiPr"]}, "checks_against_measurements": ["On 58 measured vertical ionisation energies of main-group molecules (all closed-shell, and mostly halides, hydrides and organics), ωB97M-V is off by a mean of 0.14 eV (1.3%), which passes the limit of 3% that was set beforehand, as do its trends. It had no case like this one, so this counts as unchecked.", "On 34 measured adiabatic ionisation energies of main-group molecules (mostly small hydrides, halides and alkyls, and none of Ga, In, Sn or Zn), ωB97M-V is off by a mean of 0.16 eV (1.6%), which passes the limit of 3% that was set beforehand, as do its trends. It had no case like this one, so this counts as unchecked.", "On 16 measured thresholds of dissociative ionisation (of halomethanes, three hydrides and three carbonyls), ωB97M-V is off by a mean of 0.25 eV (2.1%), which passes the limit of 3% that was set beforehand, as do its trends. It had no case like this one, so this counts as unchecked.", "Vertical affinities and the other thresholds have no check of their own."], "check_of_the_search": "120 of these molecules, of up to 25 atoms, were drawn at random and calculated again from other starts, with twice the search. Of 63 main-group ones, 59 kept their ionisation energies and adiabatic affinity within 0.05 eV (about 0.5% of an ionisation energy), and in 1 a value changed by over 0.2 eV or only one search found the ion. Of 57 with a transition metal, 54 kept their ionisation energies and adiabatic affinity within 0.05 eV (about 0.5% of an ionisation energy), and in none a value changed by over 0.2 eV or only one search found the ion.", "check_in_a_second_code": "Psi4 1.11 repeated ωB97M-V's single points for 56 small molecules drawn at random, from its own first guess and with no search for the electronic state. Of 99 adiabatic ionisation energies and affinities, 88 agree within 0.02 eV (about 0.2% of an ionisation energy, or 1% of an affinity), and 9 differ by over 0.1 eV. In 8 of those Psi4's total energies are the higher, as they would be if it stopped in a higher state. The median difference is 0.3 meV. ", "ionisation": {"vertical_ionisation_energy": {"eV": {"ωB97M-V": 9.13, "PBE0-D3(BJ)": 8.84, "r²SCAN-D4": 8.64, "B2GP-PLYP-D3(BJ)": 9.23}, "agreement": "They agree on its sign, and span 0.59 eV (6% of ωB97M-V's).", "of_which_eV": {"spin–orbit": 0.0}}, "adiabatic_ionisation_energy": {"eV": {"ωB97M-V": 8.67, "PBE0-D3(BJ)": 8.47, "r²SCAN-D4": 8.37, "B2GP-PLYP-D3(BJ)": 8.76}, "agreement": "They agree on its sign, and span 0.39 eV (4% of ωB97M-V's).", "of_which_eV": {"zero-point": -0.03, "spin–orbit": 0.0}}, "the_ion's_relaxation_from_the_neutral's_structure_in_ωB97M-V_eV": -0.43, "the_orbital_that_is_emptied_in_ωB97M-V": {"percent_on": {"O 2p": 61, "C 2p": 30}, "rms_radius_Å": 1.8, "without_that_electron_it_is_a": "doublet"}}, "attachment": {"notes": ["At the neutral's structure, GeMe3(OiPr)⁻ isn't bound in these calculations, so no vertical affinity is given.", "No form of GeMe3(OiPr)⁻ was found that holds its electron and lies less than 1 eV above GeMe3(OiPr), in ωB97X-D3(BJ) and without zero-point energy."]}, "breaking": {"a_threshold_is": "The least energy that an electron has to bring, for two parts at rest in their lowest forms. An ion can appear later than that, since no barrier or rate of breaking is calculated, and attachment happens only at the molecule's resonances, which aren't calculated either. A negative threshold means that the step gives out energy. To break a bond into neutrals or an ion pair, an electron usually has to excite the molecule first, which can take several eV more than the energy given. Only the breaks that are listed were calculated, and another, such as one within a ligand or the loss of H2 or HX, may need less.", "breaks": [{"parts": [{"species": "GeMe2(OiPr)", "name": "isopropoxodimethylgermanium", "spins": {"GeMe2(OiPr)": "doublet", "GeMe2(OiPr)⁺": "singlet", "GeMe2(OiPr)⁻": "singlet"}, "in_ωB97M-V_eV": {"adiabatic ionisation energy": 6.15, "adiabatic electron affinity": 1.61}}, {"species": "CH3", "name": "methyl radical", "spins": {"CH3": "doublet", "CH3⁺": "singlet", "CH3⁻": "singlet"}, "in_ωB97M-V_eV": {"adiabatic ionisation energy": 9.74, "adiabatic electron affinity": 0.05}}], "thresholds": [{"bond dissociation energy at 0 K": "GeMe3(OiPr) → GeMe2(OiPr) + CH3", "eV": {"ωB97M-V": 3.41, "PBE0-D3(BJ)": 3.3, "r²SCAN-D4": 3.11, "B2GP-PLYP-D3(BJ)": 3.36}, "agreement": "They agree on its sign, and span 0.30 eV (9% of ωB97M-V's).", "of_which_eV": {"zero-point": -0.2, "spin–orbit": 0.0}}, {"dissociative ionisation": "e⁻ + GeMe3(OiPr) → GeMe2(OiPr)⁺ + CH3 + 2 e⁻", "eV": {"ωB97M-V": 9.56, "PBE0-D3(BJ)": 9.47, "r²SCAN-D4": 9.35, "B2GP-PLYP-D3(BJ)": 9.48}, "agreement": "They agree on its sign, and span 0.21 eV (2% of ωB97M-V's).", "of_which_eV": {"zero-point": -0.18, "spin–orbit": 0.0}, "dissociation_energy_of_GeMe3(OiPr)⁺_into_these_in_ωB97M-V_eV": 0.9}, {"dissociative ionisation": "e⁻ + GeMe3(OiPr) → GeMe2(OiPr) + CH3⁺ + 2 e⁻", "eV": {"ωB97M-V": 13.14, "PBE0-D3(BJ)": 13.29, "r²SCAN-D4": 13.26, "B2GP-PLYP-D3(BJ)": 13.14}, "agreement": "They agree on its sign, and span 0.15 eV (1% of ωB97M-V's).", "of_which_eV": {"zero-point": -0.16, "spin–orbit": 0.0}, "dissociation_energy_of_GeMe3(OiPr)⁺_into_these_in_ωB97M-V_eV": 4.48}, {"dissociative attachment": "e⁻ + GeMe3(OiPr) → GeMe2(OiPr)⁻ + CH3", "eV": {"ωB97M-V": 1.8, "PBE0-D3(BJ)": 1.83, "r²SCAN-D4": 1.62, "B2GP-PLYP-D3(BJ)": 1.83}, "agreement": "They agree on its sign, and span 0.21 eV (12% of ωB97M-V's).", "of_which_eV": {"zero-point": -0.28, "spin–orbit": 0.0}}, {"dissociative attachment": "e⁻ + GeMe3(OiPr) → GeMe2(OiPr) + CH3⁻", "eV": {"ωB97M-V": 3.36, "PBE0-D3(BJ)": 3.38, "r²SCAN-D4": 3.24, "B2GP-PLYP-D3(BJ)": 3.41}, "agreement": "They agree on its sign, and span 0.17 eV (5% of ωB97M-V's).", "of_which_eV": {"zero-point": -0.23, "spin–orbit": 0.0}}, {"ion pair": "e⁻ + GeMe3(OiPr) → GeMe2(OiPr)⁺ + CH3⁻ + e⁻", "eV": {"ωB97M-V": 9.51, "PBE0-D3(BJ)": 9.55, "r²SCAN-D4": 9.48, "B2GP-PLYP-D3(BJ)": 9.53}, "agreement": "They agree on its sign, and span 0.07 eV (1% of ωB97M-V's).", "of_which_eV": {"zero-point": -0.21, "spin–orbit": 0.0}}]}, {"parts": [{"species": "GeMe3", "name": "trimethylgermanium", "spins": {"GeMe3": "doublet", "GeMe3⁺": "singlet", "GeMe3⁻": "singlet"}, "in_ωB97M-V_eV": {"adiabatic ionisation energy": 6.23, "adiabatic electron affinity": 1.22}}, {"species": "OiPr", "name": "isopropoxyl radical", "spins": {"OiPr": "doublet", "OiPr⁺": "singlet", "OiPr⁻": "singlet"}, "in_ωB97M-V_eV": {"adiabatic ionisation energy, to OiPr⁺ (rearranged)": 5.56, "adiabatic electron affinity": 1.72}, "notes": ["OiPr⁺ has 1 stretched or broken C–H bond (1.89 Å) and 1 new O–H contact at a bonding distance (0.98 Å).", "In the search's def2-SVP, the lowest form with the neutral's bonds is a triplet 4.2 eV higher, which may not be a minimum."]}], "thresholds": [{"bond dissociation energy at 0 K": "GeMe3(OiPr) → GeMe3 + OiPr", "eV": {"ωB97M-V": 4.05, "PBE0-D3(BJ)": 3.87, "r²SCAN-D4": 3.82, "B2GP-PLYP-D3(BJ)": 4.15}, "agreement": "They agree on its sign, and span 0.33 eV (8% of ωB97M-V's).", "of_which_eV": {"zero-point": -0.13, "spin–orbit": 0.0}}, {"dissociative ionisation": "e⁻ + GeMe3(OiPr) → GeMe3⁺ + OiPr + 2 e⁻", "eV": {"ωB97M-V": 10.29, "PBE0-D3(BJ)": 10.13, "r²SCAN-D4": 10.18, "B2GP-PLYP-D3(BJ)": 10.4}, "agreement": "They agree on its sign, and span 0.27 eV (3% of ωB97M-V's).", "of_which_eV": {"zero-point": -0.13, "spin–orbit": 0.0}, "dissociation_energy_of_GeMe3(OiPr)⁺_into_these_in_ωB97M-V_eV": 1.62}, {"dissociative ionisation": "e⁻ + GeMe3(OiPr) → GeMe3 + OiPr⁺ (rearranged) + 2 e⁻", "eV": {"ωB97M-V": 9.61, "PBE0-D3(BJ)": 9.52, "r²SCAN-D4": 9.5, "B2GP-PLYP-D3(BJ)": 9.74}, "agreement": "They agree on its sign, and span 0.24 eV (2% of ωB97M-V's).", "of_which_eV": {"zero-point": -0.08, "spin–orbit": 0.0}, "dissociation_energy_of_GeMe3(OiPr)⁺_into_these_in_ωB97M-V_eV": 0.95}, {"dissociative attachment": "e⁻ + GeMe3(OiPr) → GeMe3⁻ + OiPr", "eV": {"ωB97M-V": 2.83, "PBE0-D3(BJ)": 2.77, "r²SCAN-D4": 2.69, "B2GP-PLYP-D3(BJ)": 2.99}, "agreement": "They agree on its sign, and span 0.30 eV (11% of ωB97M-V's).", "of_which_eV": {"zero-point": -0.2, "spin–orbit": 0.0}}, {"dissociative attachment": "e⁻ + GeMe3(OiPr) → GeMe3 + OiPr⁻", "eV": {"ωB97M-V": 2.33, "PBE0-D3(BJ)": 2.24, "r²SCAN-D4": 2.15, "B2GP-PLYP-D3(BJ)": 2.37}, "agreement": "They agree on its sign, and span 0.22 eV (9% of ωB97M-V's).", "of_which_eV": {"zero-point": -0.18, "spin–orbit": 0.0}}, {"ion pair": "e⁻ + GeMe3(OiPr) → GeMe3⁻ + OiPr⁺ (rearranged) + e⁻", "eV": {"ωB97M-V": 8.4, "PBE0-D3(BJ)": 8.42, "r²SCAN-D4": 8.37, "B2GP-PLYP-D3(BJ)": 8.58}, "agreement": "They agree on its sign, and span 0.21 eV (3% of ωB97M-V's).", "of_which_eV": {"zero-point": -0.15, "spin–orbit": 0.0}}]}], "notes": ["In ωB97M-V the lowest dissociative ionisation here is e⁻ + GeMe3(OiPr) → GeMe2(OiPr)⁺ + CH3 + 2 e⁻, at 9.56 eV. It's the lowest in the other methods too.", "In ωB97M-V the lowest dissociative attachment here is e⁻ + GeMe3(OiPr) → GeMe2(OiPr)⁻ + CH3, at 1.80 eV. It's the lowest in the other methods too."]}, "structures": [{"species": "GeMe3(OiPr)", "spin": "singlet", "in_ωB97X-D3(BJ)": {"parts": [{"part": "Ge", "count": 1, "Hirshfeld_charge_e": 0.46}, {"part": "Me", "count": 1, "distances_Å": {"Ge–C": 1.938}, "Hirshfeld_charge_e": -0.07}, {"part": "Me", "count": 2, "distances_Å": {"Ge–C": 1.949}, "Hirshfeld_charge_e": -0.09}, {"part": "OiPr", "count": 1, "distances_Å": {"Ge–O": 1.791}, "Hirshfeld_charge_e": -0.21}], "angles_degrees": {"C–Ge–C": [111, 112], "C–Ge–O": [104, 108, 109]}, "zero_point_energy_eV": 5.692, "atoms_Å": "Ge 0.000 0.000 0.000; C -0.174 -0.072 1.929; H 0.780 -0.356 2.398; H -0.478 0.911 2.318; H -0.938 -0.810 2.213; C 1.274 1.355 -0.582; H 1.006 2.335 -0.161; H 2.292 1.097 -0.250; H 1.284 1.439 -1.680; C 0.438 -1.735 -0.774; H 1.437 -2.061 -0.447; H 0.437 -1.685 -1.873; H -0.297 -2.490 -0.457; C -2.347 2.004 -2.277; C -1.855 0.594 -1.968; C -2.850 -0.478 -2.403; O -1.629 0.482 -0.568; H -1.599 2.748 -1.962; H -3.280 2.203 -1.726; H -2.540 2.133 -3.354; H -0.909 0.431 -2.526; H -3.799 -0.349 -1.858; H -3.055 -0.418 -3.485; H -2.459 -1.482 -2.176"}}, {"species": "GeMe3(OiPr)⁺", "spin": "doublet", "⟨S²⟩_in_ωB97M-V": 0.75, "starts_relaxed": {"by the learned potential": 28, "by DFT": 3}, "in_ωB97X-D3(BJ)": {"parts": [{"part": "Ge", "count": 1, "Hirshfeld_charge_e": 0.53, "Hirshfeld_spin": 0.01}, {"part": "Me", "count": 3, "distances_Å": {"Ge–C": 1.925}, "Hirshfeld_charge_e": 0.02, "Hirshfeld_spin": 0.02}, {"part": "OiPr", "count": 1, "distances_Å": {"Ge–O": 1.969}, "Hirshfeld_charge_e": 0.42, "Hirshfeld_spin": 0.94}], "angles_degrees": {"C–Ge–C": [117], "C–Ge–O": [98, 99, 105]}, "zero_point_energy_eV": 5.657, "atoms_Å": "Ge 0.000 0.000 0.000; C -0.387 0.450 1.831; H 0.549 0.381 2.408; H -0.773 1.475 1.921; H -1.111 -0.258 2.259; C 0.910 1.330 -1.054; H 0.460 2.327 -0.944; H 1.948 1.391 -0.688; H 0.949 1.053 -2.117; C 0.434 -1.839 -0.366; H 1.442 -2.039 0.030; H 0.440 -2.039 -1.446; H -0.277 -2.512 0.133; C -2.876 2.045 -0.804; C -2.358 0.820 -1.660; C -3.490 0.156 -2.429; O -1.840 -0.021 -0.699; H -2.051 2.533 -0.269; H -3.648 1.708 -0.100; H -3.308 2.743 -1.536; H -1.552 1.211 -2.308; H -4.287 -0.173 -1.747; H -3.907 0.874 -3.150; H -3.110 -0.714 -2.983"}}], "run_times": ["ωB97X-D3(BJ) relaxations of a neutral species, with its vibrations, and its single points in four functionals and with spin–orbit coupling, and its ions at that structure, its Hartree–Fock orbitals and its dipole in small fields, in PySCF, 2 runs (20 to 24 atoms): 780 to 809 s each on 8 vCPUs (AMD EPYC).", "search over the ions' shapes, conformers and spins, with the learned potential OrbMol-v2, 5 runs (4 to 24 atoms): 24 to 150 s each on 4 vCPUs (AMD EPYC).", "ωB97X-D3(BJ) relaxations of a cation, with its vibrations, and its single points in four functionals and with spin–orbit coupling, in PySCF, 2 runs (20 to 24 atoms): 873 to 1,979 s each on 8 vCPUs (AMD EPYC).", "ωB97X-D3(BJ) relaxations of an anion, in PySCF (24 atoms): 975 s on 8 vCPUs (AMD EPYC).", "ωB97X-D3(BJ) relaxations of an anion, with its vibrations, and its single points in four functionals and with spin–orbit coupling, in PySCF (20 atoms): 1,048 s on 8 vCPUs (AMD EPYC).", "ωB97X-D3(BJ) relaxations of a neutral species, with its vibrations, and its single points in four functionals and with spin–orbit coupling, and its ions at that structure, its Hartree–Fock orbitals and its dipole in small fields, in PySCF, 3 runs (4 to 13 atoms): 35 to 657 s each on 4 vCPUs (AMD EPYC).", "ωB97X-D3(BJ) relaxations of a cation, with its vibrations, and its single points in four functionals and with spin–orbit coupling, in PySCF, 3 runs (4 to 13 atoms): 17 to 291 s each on 4 vCPUs (AMD EPYC).", "ωB97X-D3(BJ) relaxations of an anion, with its vibrations, and its single points in four functionals and with spin–orbit coupling, in PySCF, 3 runs (4 to 13 atoms): 29 to 451 s each on 4 vCPUs (AMD EPYC)."]}